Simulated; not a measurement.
{"formula": "Ti2Co3Ga2", "space_group": "R-3m", "property": "orbital make-up of the electronic states", "method": {"name": "r²SCAN, with Löwdin's projections of the states", "program": "our DFT code", "known_error": "In our tests on 61 crystals, our DFT code and VASP agreed within 0.05 eV on a centre and 1 point on a share nine times in ten, but another choice of orbitals often changes a share by 10 to 60% of itself, and typically moves a centre by 0.1 eV, or by 0.3 for an early metal's d and 0.7 for a metal's p."}, "notes": ["Our DFT code projects the states on free atoms' orbitals, made orthogonal by Löwdin's method, and our own script averages over energy, so counts and shares are approximate.", "A shell's centre is the mean energy of the middle 80% of its filled states, over all its element's atoms, and its marks are the means around their 10% and 90% points. Its count includes its share of the bonds, so a formally empty shell has one too.", "Energies are from the Fermi level, and states are counted down to −12 eV, or −17 for Ti 3d, Ga 4s and Ga 4p. A shell may have gaps between its marks, so its centre is a mean and needn't be a level. Weight in a distant band can pull a mark far out, and the centre too.", "Densities of states are of both spins, and are converged to about 5%, except beside narrow peaks and in dips. Those at the Fermi level are averaged over about 0.1 eV, so beside a steep edge they take in its tail.", "The rest of the states lies in shells that aren't named, such as most elements' outer s, or in no orbital, as between the atoms. Most metals' empty p shells aren't projected on, so their neighbours' counts and shares take in part of that weight.", "The remaining notes are on the crystal's structure and ground state.", "r²SCAN puts the magnetic metals Cr, Fe and Co too low in energy beside many of their compounds, so one that has been made can seem unstable, most of all where that element is among its competing phases.", "r²SCAN can give a metal moments that are too large, or that the real one lacks, and can choose the wrong order."], "structure": {"cell": {"a": 4.135, "c": 19.005}, "sites": [["Ti", "6c", 0, 0, 0.3843], ["Co", "3a", 0, 0, 0], ["Co", "6c", 0, 0, 0.2568], ["Ga", "6c", 0, 0, 0.1295]], "relaxed_in": "r²SCAN", "starting_structure": "a calculated one from the Alexandria database"}, "values": {"filled_shells": {"Ti 3d": {"electrons_per_atom": 2.9, "centre_eV": -2.35, "lower_mark_eV": -4.4, "upper_mark_eV": -0.7}, "Co 3d": {"electrons_per_atom": 7.9, "centre_eV": -2.05, "lower_mark_eV": -3.6, "upper_mark_eV": -0.9}, "Ga 4s": {"electrons_per_atom": 1.1, "centre_eV": -7.18, "lower_mark_eV": -9.7, "upper_mark_eV": -3.1}, "Ga 4p": {"electrons_per_atom": 2.4, "centre_eV": -3.61, "lower_mark_eV": -7.5, "upper_mark_eV": -0.9}}, "states_at_the_fermi_level_per_eV_per_atom": 0.3, "mean_states_per_eV_per_atom_in_ranges_from_the_fermi_level": {"−1.5 to 0 eV": 0.99, "−0.3 to 0 eV": 0.36, "0 to 0.3 eV": 0.31, "0 to 1.5 eV": 0.75}, "shares_at_the_fermi_level_percent": {"Co 3d": 42, "Ti 3d": 28, "Ga 4p": 14, "Ga 4s": 2, "the rest": 14}, "states_at_the_fermi_level_per_eV_per_atom_of_its_element": {"Ti 3d": 0.3, "Co 3d": 0.29, "Ga 4s": 0.019, "Ga 4p": 0.15}}, "ground_state": {"method": "r²SCAN", "program": "our DFT code", "energy_above_hull_meV_per_atom": 161, "magnetic_order": "antiferromagnetic"}, "notes_on_the_results": {"notes": ["Within 1.5 eV of the Fermi level the density of states, per eV and atom and averaged over about 0.1 eV, is highest (2.00) at the lower end of that range. Within 1.5 eV of the Fermi level it is lowest (0.25) at +0.90 eV."]}, "run_times": {"this_property": ["Our DFT code, r²SCAN single point with density of states (14 atoms, 10×10×10 k-mesh, 18×18×18 k-mesh for the density of states, spin-polarised): 2.9 min on 16 vCPUs (Intel Xeon)."]}}